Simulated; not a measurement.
{"formula": "Sc2S3", "space_group": "P-1", "property": "point defect", "of": {"defect": "interstitial Li"}, "method": {"name": "r²SCAN supercell at one k-point, searched from several starting structures in PBEsol, corrected for its size, and set against HSE06's band edges", "program": "VASP 6.6.1, with our DFT code for the band edges and the permittivity, and pydefect 0.10.1 for the correction"}, "notes": ["Charges from +1 to −1 were calculated, in a supercell of 60 atoms whose images lie 11.1 Å apart. There, at one mean-value k-point, away from Γ, VASP relaxed eight defect structures with PBEsol, and then, with r²SCAN, the best at each charge that the defect held. A relaxation stops, often at its first step in the second functional, once it is predicted to gain under 4 meV more in the first or 8 meV in the second, and that gain is counted. One that runs out of steps may have up to 50 meV left. The size correction (after Kumagai and Oba) uses a static permittivity of 19 to 20 by axis.", "Only its likeliest places were calculated, so a lower one may have been missed. Only the nearest neighbours are listed, so longer bonds may be left out.", "The remaining notes are on the crystal's structure and ground state.", "The gap in r²SCAN is typically 20 to 30% too narrow, by our tests."], "caution": "The crystal's structure or ground state is in some doubt; see the notes after the results.", "structure": {"cell": {"a": 6.41, "b": 6.409, "c": 12.266, "alpha": 79.98, "beta": 85.02, "gamma": 60.04}, "sites": [["Sc", "1a", 0, 0, 0], ["Sc", "1g", 0, 0.5, 0.5], ["Sc", "2i", 0.3324, 0.3327, 0], ["Sc", "2i", 0.3329, 0.8409, 0.4778], ["Sc", "2i", 0.3349, 0.7474, 0.7531], ["S", "2i", 0.0086, 0.7069, 0.8806], ["S", "2i", 0.0258, 0.1134, 0.6186], ["S", "2i", 0.3214, 0.4858, 0.6185], ["S", "2i", 0.3335, 0.0309, 0.8806], ["S", "2i", 0.343, 0.6171, 0.1213], ["S", "2i", 0.3467, 0.218, 0.3815]], "relaxed_in": "r²SCAN", "starting_structure": "a guess, made by putting other elements into another crystal's structure, and relaxing or resizing it with learned potentials"}, "values": {"host_band_gap_eV": 2.23, "stable_charges": [1, 0], "transition_levels": [{"charges": "+1/0", "above_valence_band_eV": 2.19, "below_conduction_band_eV": 0.04, "kind": "shallow donor"}], "formation_energy_with_fermi_level_at_valence_band_top_eV": {"+1": -1.8, "0": 0.4}, "formation_energy_with_fermi_level_in_mid_gap_eV": -0.68, "growth_for_these_energies": {"favours_the_defect": "most", "chemical_potentials_from_elements_at_0_K_eV": {"Li": -1.76}, "in_equilibrium_with": ["solid Sc₃S₄ (structure by analogy)", "solid LiScS₂ from the Materials Project"]}}, "ground_state": {"method": "r²SCAN", "program": "our DFT code", "energy_above_hull_meV_per_atom": 12, "magnetic_order": "none"}, "notes_on_the_results": {"notes": ["Aligned by the mean electrostatic potential, HSE06's valence-band top lies 0.30 eV below r²SCAN's, and its conduction-band bottom 0.32 eV above r²SCAN's, whose gap is 1.61 eV with the supercell's settings. Unless it is said below, a deep level stays put while those edges move, so its depth changes by that edge's shift.", "The level (+1/0) is shallow: no deeper state of its electron was found by a search that began in PBEsol, and a hydrogen-like model with a calculated band mass of 1.1 free-electron masses binds it by roughly 0.039 eV.", "At a charge of +1, it has 6 S at 2.62 to 2.65 Å and 1 Sc at 3.17 Å.", "From its element at 0 K, whatever else that would form, it costs 1.76 eV less.", "With the Fermi level less than 1.80 eV above the valence-band top its energy is below zero, so it would form until it had pushed the Fermi level back.", "The remaining notes are on the crystal's structure and ground state.", "The crystal lies 12 meV per atom above another structure of this formula, one from the Materials Project in space group Fddd."], "on_the_method": {"known_error": "This sort of defect wasn't checked systematically, but donors' levels deeper than 0.1 eV were 0.4 eV from measured ones on average, and anion vacancies' 0.6 eV; formation energies were 0.5 eV off for Schottky and Frenkel pairs, nearly all in halides, and a like calculation of neutral oxygen vacancies was 0.8 eV off."}}, "run_times": {"this_property": ["Our DFT code, r²SCAN single point (20 atoms, 24 k-points): 12 s on 4 vCPUs (AMD EPYC).", "Our DFT code, HSE06 single point with band energies (20 atoms, 30 k-points, bands at 5 k-points): 3.9 min on 32 vCPUs (AMD EPYC).", "Our DFT code, r²SCAN single point with band energies (20 atoms, 60 k-points, bands at 4 k-points): 14 s on 16 vCPUs (AMD EPYC).", "Our DFT code, r²SCAN DFPT Γ-point phonons, permittivity and Born charges with their ground state (20 atoms, 40 k-points, further k-points of its own for the field's response): 1.8 min on 16 vCPUs (AMD EPYC).", "pydefect, finite-size charge corrections, 8 runs: 2 s each on 4 vCPUs (AMD EPYC), summing to 16 s.", "Its runs, timed or not, include those on the perfect crystal, and any on an element, but not those behind its hull of competing phases."]}}